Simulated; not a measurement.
{"formula": "MgCO3", "space_group": "R-3c", "property": "relaxed structure and ground state", "method": {"name": "BEEF-vdW", "program": "VASP 6.6.1", "in_general": "The crystal is relaxed with density functional theory in VASP, a plane-wave PAW code, using BEEF-vdW, a nonlocal van der Waals functional that was trained on molecules, solids and surfaces, with spin. DFT starts from a learned potential's guess (PET-MAD or PET-OMat) where that lies near the starting structure, and from the starting structure too where the guess goes far. A few collinear magnetic orders are tried wherever a moment survives, and the relaxation keeps the starting symmetry unless such an order lowers it. All this is at 0 K, for perfectly ordered crystals, without zero-point energy, spin–orbit coupling or a Hubbard U. VASP gives the energies, forces and stresses, and our own optimiser moves the atoms and the cell, with the stress corrected for the finite cutoff."}, "values": {"volume_Å3_per_atom": 9.77, "density_g_per_cm3": 2.87, "formation_energy_eV_per_atom": -2.058, "band_gap_eV": 5.19, "least_direct_gap_eV": 5.84, "magnetic_order": "none"}, "structure": {"cell": {"a": 4.7, "c": 15.315}, "sites": [["Mg", "6b", 0, 0, 0], ["C", "6a", 0, 0, 0.25], ["O", "18e", 0.2752, 0, 0.25]], "relaxed_in": "BEEF-vdW", "starting_structure": "a measured one from the Crystallography Open Database", "before_relaxation": {"space_group": "R-3c", "cell": {"a": 4.635, "c": 15.019}, "sites": [["Mg", "6b", 0, 0, 0], ["C", "6a", 0, 0, 0.25], ["O", "18e", 0.2778, 0, 0.25]]}}, "measured": ["Measured at 297 K: a = 4.635 Å and c = 15.019 Å (Markgraf and Reeder, American Mineralogist 70, 590, 1985; COD 9000971). The relaxed volume is 4.8% larger. In the measured cell, the relaxed fractional coordinates put every atom within 0.02 Å of its measured place."], "notes_on_the_results": {"notes": ["Relaxed MgCO₃: space group R-3c, 10 atoms in the primitive cell, 9.77 Å³ per atom, 2.87 g/cm³", "Neighbours: Mg has 6 O at 2.14 Å [MgO₆ octahedron]. C has 3 O at 1.29 Å. O has 1 C at 1.29 Å and 2 Mg at 2.14 Å. The shortest Mg–Mg distance is 3.73 Å.", "Formation energy: −2.058 eV per atom, from hcp Mg (space group P6_3/mmc), graphite (space group P6_3/mmc) and O₂ molecules.", "Magnetism: no moments survive from a start with parallel spins.", "Band gap (BEEF-vdW): 5.19 eV, indirect, from a point near k = (0.31, 0.31, 0) to a point near k = (0, 0, 1.05). The least direct gap is 5.84 eV, at a point near k = (0.02, 0.02, 0.67). Here k is in the reciprocal axes of the conventional cell."]}, "run_times": {"this_calculation": ["VASP, BEEF-vdW single point, 2 runs (10 atoms): 32 s (4×4×4 k-mesh, spin-polarised, light settings) and 49 s (200 k-points) on 16 vCPUs (AMD EPYC).", "The learned potential PET-OMat, finite-difference Hessian to precondition DFT's relaxation (10 atoms): 10 s on 4 vCPUs (AMD EPYC).", "VASP, BEEF-vdW relaxation (10 atoms, 4×4×4 k-mesh, 3 steps): 66 s on 16 vCPUs (AMD EPYC).", "VASP, BEEF-vdW single point with band energies (10 atoms, 108 k-points, bands at 132 k-points): 53 s on 16 vCPUs (AMD EPYC).", "Together these used 54 vCPU-minutes."]}}